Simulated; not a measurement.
{"formula": "Ba3MgSb2O9", "space_group": "P-3m1", "property": "Mössbauer parameters", "of": {"nucleus": "121Sb"}, "method": {"name": "r²SCAN", "program": "dft", "known_error": "In our tests its isomer shifts missed 16 measured ones by 0.5 mm/s on average, and its quadrupole couplings missed 83 measured ones of various elements, three of them Sb's, by 10% in the median."}, "notes": ["The parameters are for atoms at rest. Velocities are for the γ ray of 37.13 keV. The coupling is eQVzz, for the ground level's tabulated quadrupole moment Q of −543 mb (Stone, IAEA, INDC(NDS)-0833, 2021).", "The isomer shift is against InSb, from the density at the nucleus by a straight line that is fitted to the measured shifts of 16 sites. In our tests that line put InSb itself at +0.47 mm/s, and not at zero. How well it ranks similar crystals hasn't been tested.", "Spin–orbit coupling is left out, which can move the gradients at and beside Sb. In our tests it moved some heavy elements' by next to nothing, and Bi's in Bi₂Se₃ by over half.", "The remaining notes are on the crystal's structure and ground state.", "The gap in r²SCAN is typically 20 to 30% too narrow, by our tests."], "values": {"sites": {"Sb": {"isomer_shift_mm_per_s": 7.86, "quadrupole_coupling_mm_per_s": -2.37, "Vzz_1e21_V_per_m2": 5.4, "asymmetry": 0, "Vzz_axis": "along c"}}}, "structure": {"cell": {"a": 5.775, "c": 7.094}, "sites": [["Ba", "1a", 0, 0, 0], ["Ba", "2d", "1/3", "2/3", 0.3423], ["Mg", "1b", 0, 0, 0.5], ["Sb", "2d", "1/3", "2/3", 0.8265], ["O", "3e", 0.5, 0, 0], ["O", "6i", 0.1706, 0.8294, 0.6763]], "relaxed_in": "r²SCAN", "starting_structure": "a calculated one from the Open Quantum Materials Database"}, "ground_state": {"method": "r²SCAN", "program": "dft", "energy_above_hull_meV_per_atom": 7, "magnetic_order": "none"}, "notes_on_the_results": {"notes": ["By Löwdin's projections, Sb's valence shell holds 0.94 s and 1.79 p electrons, of which the p orbital along the axis of Vzz holds 0.59 electrons, and the two across it 0.60 each on average. These counts move charge from anions to cations, so they compare only between sites with like neighbours, and to about 0.03 electron. In our tests an imbalance of under 0.2 electron followed the gradient poorly. In a few test crystals an s electron was worth about −19 mm/s of shift, and a p electron +1.", "The remaining notes are on the crystal's structure and ground state.", "The crystal lies 7 meV per atom above another structure of this formula, a measured one (COD 4000604) in space group P6_3/mmc."]}, "run_times": {"this_property": ["r²SCAN single point with electric field gradients (15 atoms, 243 k-points): 13 s on 4 vCPUs (AMD EPYC).", "r²SCAN single point (15 atoms, 243 k-points): 17 s on 4 vCPUs (AMD EPYC).", "Together these used 2.0 vCPU-minutes."]}}